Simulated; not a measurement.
{"formula": "C26H48N2O4", "space_group": "P-1", "property": "spin–orbit splittings at the band edges", "method": {"name": "r²SCAN with spin–orbit coupling", "program": "dft", "known_error": "In our tests on 11 semiconductors with no atom heavier than tellurium, r²SCAN's split-off energies were typically 5% under the measured ones (in Carrier and Wei, arXiv:cond-mat/0403409), while its gaps are usually too narrow, and its spin splittings have had only one test against measurement (Sakano et al., arXiv:1205.3005)."}, "notes": ["The bands, and so the gap, were made self-consistent with spin–orbit coupling, with no atom moved.", "The crystal has an inversion, which with time reversal keeps every level twofold, so no band's spins are split.", "Coordinates of k are in the reciprocal axes of the conventional cell.", "The remaining notes are on the crystal's structure and ground state.", "In a crystal of molecules, the gap in r²SCAN+rVV10 was typically 35 to 45% narrower than by G₀W₀ in our tests."], "values": {"r²SCAN_gap_without_the_coupling_eV": 3.45, "r²SCAN_gap_with_the_coupling_eV": 3.45, "valence_top_at": "near k = (0.5, 0, −0.29)", "conduction_bottom_at": "zone-boundary point k = (0, 0.5, −0.5)", "valence_spin_splitting_meV": 0, "valence_spin_splitting_coefficient_α_eV_Å": 0, "conduction_spin_splitting_meV": 0, "conduction_spin_splitting_coefficient_α_eV_Å": 0}, "structure": {"cell": {"a": 5.388, "b": 6.745, "c": 17.845, "alpha": 92.46, "beta": 90.58, "gamma": 104.77}, "sites": [["C", "2i", 0.0339, 0.1729, 0.364], ["C", "2i", 0.0501, 0.3996, 0.3798], ["C", "2i", 0.1092, 0.0288, 0.125], ["C", "2i", 0.186, 0.9353, 0.6893], ["C", "2i", 0.2021, 0.1623, 0.7043], ["C", "2i", 0.2757, 0.5056, 0.4315], ["C", "2i", 0.3014, 0.7341, 0.4458], ["C", "2i", 0.3301, 0.3829, 0.1827], ["C", "2i", 0.3216, 0.5911, 0.9763], ["C", "2i", 0.3319, 0.1593, 0.1705], ["C", "2i", 0.4225, 0.2713, 0.7575], ["C", "2i", 0.4341, 0.4976, 0.7719], ["C", "2i", 0.4567, 0.2978, 0.9859], ["H", "2i", 0.0321, 0.2473, 0.9149], ["H", "2i", 0.0145, 0.0943, 0.4171], ["H", "2i", 0.0206, 0.1795, 0.7277], ["H", "2i", 0.0652, 0.4779, 0.3268], ["H", "2i", 0.1295, 0.5843, 0.5953], ["H", "2i", 0.1283, 0.7613, 0.4711], ["H", "2i", 0.1557, 0.3934, 0.2118], ["H", "2i", 0.1672, 0.8582, 0.7426], ["H", "2i", 0.2165, 0.1574, 0.3408], ["H", "2i", 0.179, 0.6654, 0.9561], ["H", "2i", 0.2217, 0.2391, 0.6509], ["H", "2i", 0.2566, 0.4292, 0.4848], ["H", "2i", 0.2597, 0.5118, 0.8007], ["H", "2i", 0.3198, 0.4525, 0.1289], ["H", "2i", 0.3301, 0.8148, 0.3935], ["H", "2i", 0.3337, 0.0868, 0.2242], ["H", "2i", 0.3675, 0.9187, 0.6656], ["H", "2i", 0.3949, 0.7432, 0.2659], ["H", "2i", 0.4053, 0.1948, 0.8109], ["H", "2i", 0.4529, 0.4826, 0.4071], ["H", "2i", 0.4178, 0.134, 0.9731], ["H", "2i", 0.4299, 0.5695, 0.7181], ["H", "2i", 0.4636, 0.8047, 0.4837], ["H", "2i", 0.5089, 0.1438, 0.1437], ["O", "2i", 0.067, 0.9093, 0.9006], ["O", "2i", 0.1237, 0.8362, 0.1156], ["N", "2i", 0.28, 0.3892, 0.9625]], "relaxed_in": "r²SCAN+rVV10", "starting_structure": "a measured one from the Crystallography Open Database"}, "ground_state": {"method": "r²SCAN+rVV10", "program": "dft", "energy_above_hull_meV_per_atom": 82, "magnetic_order": "none"}, "notes_on_the_results": {"notes": ["Without the coupling, neither edge is a threefold level that lies clear of the other bands, so no split-off energy is given.", "The remaining notes are on the crystal's structure and ground state.", "Its volume ends 9% smaller than in the measured structure from which it began. The calculation leaves out thermal and zero-point expansion."]}, "run_times": {"this_property": ["r²SCAN single point, 2 runs (80 atoms): 20 s (18 k-points) and 33 s (70 k-points) on 16 vCPUs (Intel Xeon).", "r²SCAN single point with band energies, 2 runs (80 atoms, 18 k-points): 32 s (bands at 44 k-points) and 39 s (bands at 67 k-points) on 16 vCPUs (Intel Xeon).", "r²SCAN+SOC single point with band energies (80 atoms, 18 k-points, with a search for the band edges over many further k-points): 37 s on 16 vCPUs (Intel Xeon).", "Together these used 43 vCPU-minutes."]}}